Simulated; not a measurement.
{"formula": "Er3Cu3Sb4", "space_group": "I-43d", "property": "phonon spectrum", "method": {"name": "harmonic phonons by finite displacements in r²SCAN", "program": "Our DFT code for the forces and phonopy 4.13 for the interpolation, with our own scripts for the force constants and sums", "known_error": "In our tests of r²SCAN on insulators without moments, the highest optical frequency at Γ, without any longitudinal shift, was typically 1.3% from the measured one (91 crystals) and the entropy at 298 K 1.2% (62), with nine in ten within about 6 and 4%, but one soft polar mode was 30% too low."}, "notes": ["The force constants are from frozen waves at 3 distinct wavevectors, on a superlattice that is at least 16 Å across.", "The LO–TO splitting is from Born charges and ε∞ found by perturbation theory in our DFT code with r²SCAN.", "The sums over the modes are given whether or not the crystal survives to each temperature, and leave out anharmonicity and thermal expansion.", "The sums also lack the part of the 4f electrons that are held in the core.", "An instability between the calculated wavevectors could be missed, as could a weak one to a uniform strain.", "The Debye temperature is that of a Debye spectrum with the same mean frequency, and can lie far from the usual one, which rests on the sound waves.", "The dispersion's lines are in the reciprocal axes of the conventional cell, and run from Γ up to the wave that doubles the primitive cell. A point with * is interpolated, which is least sure for the lowest branches, and can make a real mode imaginary. At ζ = 0 the longitudinal modes have their shift for that direction.", "Our tests of these vibrations against measurement had no crystal with a partly filled 4f shell in the core.", "The values leave out spin–orbit coupling.", "The remaining notes are on the crystal's structure and ground state.", "Er is calculated as trivalent, with its 4f electrons held in the core, so their moment and levels are left out. Its PAW file is pslibrary's, regenerated with an added f projector that was set by agreement with VASP.", "With spin–orbit coupling a gap in r²SCAN is usually too narrow, so it needn't be nearer the real one than the gap without.", "The ground state's values with spin–orbit coupling are our DFT code's without it, plus the changes that VASP finds in r²SCAN, since our DFT code can't add it with our PAW files that hold 4f electrons in the core."], "caution": "The crystal's structure or ground state is in some doubt; see the notes after the results.", "values": {"has_imaginary_modes": false, "highest_frequency_cm-1": 214, "optical_frequencies_at_gamma_cm-1": [62, 64, 64, 68, 68, 68, 82, 82, 82, 91, 91, 91, 94, 94, 94, 102, 102, 102, 102, 104, 104, 104, 104, 104, 106, 106, 106, 122, 122, 122, 126, 126, 126, 130, 143, 143, 143, 154, 154, 166, 166, 166, 170, 170, 170, 181, 181, 181, 181, 181, 181, 189, 209, 209, 209, 214, 214], "frequencies_at_zone_boundary_cm-1": {"N": [50, 50, 52, 52, 61, 61, 68, 68, 75, 75, 80, 80, 86, 86, 89, 89, 96, 96, 100, 100, 106, 106, 109, 109, 109, 109, 114, 114, 116, 116, 118, 118, 121, 121, 122, 122, 124, 124, 144, 144, 150, 150, 164, 164, 168, 168, 175, 175, 177, 177, 180, 180, 182, 182, 203, 203, 209, 209, 214, 214], "H": [59, 59, 59, 59, 59, 59, 68, 68, 68, 68, 73, 73, 94, 94, 94, 94, 94, 94, 112, 112, 112, 112, 112, 112, 114, 114, 114, 114, 114, 114, 114, 114, 114, 114, 118, 118, 135, 135, 135, 135, 135, 135, 163, 163, 175, 175, 175, 175, 175, 175, 179, 179, 179, 179, 209, 209, 209, 209, 209, 209]}, "dispersion_cm-1": {"(ζ, 0, 0)": {"ζ = 0": [0, 0, 0, 62, 64, 64, 68, 68, 71, 82, 82, 82, 91, 91, 91, 94, 94, 94, 102, 102, 102, 102, 104, 104, 104, 104, 104, 107, 107, 107, 121, 121, 126, 126, 126, 130, 135, 143, 143, 143, 154, 154, 166, 166, 166, 170, 170, 170, 181, 181, 181, 181, 181, 181, 189, 209, 209, 210, 214, 214], "ζ = 1/2*": [38, 38, 57, 61, 62, 63, 66, 66, 74, 76, 76, 83, 83, 84, 89, 95, 95, 97, 100, 104, 104, 105, 106, 109, 109, 109, 111, 112, 112, 114, 119, 119, 123, 123, 123, 123, 128, 140, 140, 141, 142, 153, 163, 163, 169, 171, 173, 173, 179, 179, 179, 179, 181, 181, 198, 209, 209, 209, 212, 214], "ζ = 1": [59, 59, 59, 59, 59, 59, 68, 68, 68, 68, 73, 73, 94, 94, 94, 94, 94, 94, 112, 112, 112, 112, 112, 112, 114, 114, 114, 114, 114, 114, 114, 114, 114, 114, 118, 118, 135, 135, 135, 135, 135, 135, 163, 163, 175, 175, 175, 175, 175, 175, 179, 179, 179, 179, 209, 209, 209, 209, 209, 209]}, "(ζ, ζ, 0)": {"ζ = 0": [0, 0, 0, 62, 64, 64, 68, 68, 71, 82, 82, 82, 91, 91, 91, 94, 94, 94, 102, 102, 102, 102, 104, 104, 104, 104, 104, 107, 107, 107, 121, 121, 126, 126, 126, 130, 135, 143, 143, 143, 154, 154, 166, 166, 166, 170, 170, 170, 181, 181, 181, 181, 181, 181, 189, 209, 209, 210, 214, 214], "ζ = 1/4*": [29, 29, 49, 59, 62, 63, 67, 68, 69, 78, 80, 83, 85, 86, 91, 93, 94, 96, 100, 102, 103, 105, 106, 107, 107, 107, 108, 110, 110, 112, 120, 120, 124, 124, 125, 125, 131, 138, 143, 145, 151, 153, 164, 164, 167, 170, 173, 173, 179, 180, 180, 180, 182, 182, 194, 208, 209, 209, 214, 214], "ζ = 1/2": [50, 50, 52, 52, 61, 61, 68, 68, 75, 75, 80, 80, 86, 86, 89, 89, 96, 96, 100, 100, 106, 106, 109, 109, 109, 109, 114, 114, 116, 116, 118, 118, 121, 121, 122, 122, 124, 124, 144, 144, 150, 150, 164, 164, 168, 168, 175, 175, 177, 177, 180, 180, 182, 182, 203, 203, 209, 209, 214, 214]}, "(ζ, ζ, ζ)": {"ζ = 0": [0, 0, 0, 62, 64, 64, 68, 68, 71, 82, 82, 82, 91, 91, 91, 94, 94, 94, 102, 102, 102, 102, 104, 104, 104, 104, 104, 107, 107, 107, 121, 121, 126, 126, 126, 130, 135, 143, 143, 143, 154, 154, 166, 166, 166, 170, 170, 170, 181, 181, 181, 181, 181, 181, 189, 209, 209, 210, 214, 214], "ζ = 1/2*": [53, 53, 56, 56, 56, 56, 67, 67, 78, 78, 78, 78, 78, 78, 96, 96, 96, 96, 103, 103, 103, 103, 107, 107, 113, 113, 116, 116, 117, 117, 117, 117, 119, 119, 119, 119, 131, 131, 131, 131, 152, 152, 168, 168, 168, 168, 177, 177, 177, 177, 180, 180, 181, 181, 206, 206, 206, 206, 214, 214], "ζ = 1": [59, 59, 59, 59, 59, 59, 68, 68, 68, 68, 73, 73, 94, 94, 94, 94, 94, 94, 112, 112, 112, 112, 112, 112, 114, 114, 114, 114, 114, 114, 114, 114, 114, 114, 118, 118, 135, 135, 135, 135, 135, 135, 163, 163, 175, 175, 175, 175, 175, 175, 179, 179, 179, 179, 209, 209, 209, 209, 209, 209]}}, "density_of_states": {"bin_width_cm-1": 20, "percent_of_modes": [0, 1, 6, 11, 11, 24, 10, 5, 16, 5, 9]}, "mean_frequency_cm-1": 125, "mean_frequency_by_element_cm-1": {"Er": 89, "Cu": 159, "Sb": 127}, "debye_temperature_of_the_mean_frequency_K": 240, "widest_gap_cm-1": 8, "branch_groups": [{"branches": 42, "range_cm-1": [0, 155], "kinetic_energy_percent": {"Sb": 45, "Er": 41, "Cu": 14}}, {"branches": 12, "range_cm-1": [163, 182], "kinetic_energy_percent": {"Cu": 65, "Sb": 29}}, {"branches": 6, "range_cm-1": [189, 214], "kinetic_energy_percent": {"Cu": 71, "Sb": 27}}], "zero_point_energy_meV_per_atom": 23.3, "vibrational_free_energy_meV_per_atom": {"50 K": 22, "100 K": 17, "200 K": -7, "298 K": -43, "600 K": -198, "1000 K": -463}, "vibrational_entropy_J_per_K_mol_atoms": {"50 K": 5.3, "100 K": 15.6, "200 K": 30.4, "298 K": 39.9, "600 K": 57.0, "1000 K": 69.7}, "isochoric_heat_capacity_J_per_K_mol_atoms": {"50 K": 10.4, "100 K": 18.9, "200 K": 23.1, "298 K": 24.1, "600 K": 24.7, "1000 K": 24.9}, "isochoric_specific_heat_at_298_K_J_per_g_K": 0.204, "mean_on_site_force_constant_N_per_m": {"Er": 88, "Cu": 102, "Sb": 127}, "rms_displacement_along_one_axis_at_298_K_Å": {"Er": 0.089, "Cu": 0.086, "Sb": 0.076}, "rms_displacement_along_one_axis_at_0_K_Å": {"Er": 0.036, "Cu": 0.044, "Sb": 0.035}}, "structure": {"cell": {"a": 9.489}, "sites": [["Er", "12a", 0.375, 0, 0.25], ["Cu", "12b", 0.875, 0, 0.25], ["Sb", "16c", 0.0788, 0.0788, 0.0788]], "relaxed_in": "r²SCAN", "starting_structure": "a calculated one from the Materials Project"}, "ground_state": {"method": "r²SCAN", "program": "our DFT code", "energy_above_hull_meV_per_atom": 0, "magnetic_order_without_4f_moments": "none"}, "notes_on_the_results": {"notes": ["The optical frequencies at Γ are without the shift of the longitudinal modes, which takes none above the highest.", "The zone's boundary is listed only where a wave doubles the cell. The softest mode there has 61% of its kinetic energy on Er, 26% on Sb and 14% on Cu, and moves the atoms mostly across the wavevector. Er moves furthest.", "The remaining notes are on the crystal's structure and ground state.", "The ground state's band edges weren't searched for again with spin–orbit coupling, so its gap with that may be too wide.", "Without spin–orbit coupling, a narrow gap in r²SCAN of a compound of Sb, Te, Hg or Tl can be too wide as well as too narrow."]}, "run_times": {"this_property": ["Our DFT code, r²SCAN single point (20 atoms, 6×6×6 k-mesh): 40 s on 4 vCPUs (AMD EPYC).", "Our DFT code, r²SCAN single point, 24 runs: from 60 s (20 atoms, 6×6×6 k-mesh) to 6.0 min (40 atoms, 108 k-points) on 16 vCPUs, summing to 89 min.", "Our DFT code, r²SCAN DFPT permittivity and Born charges with their ground state (20 atoms, 5×5×5 k-mesh, 10×10×10 k-mesh for the field's response in a reduced basis): 8.6 min on 16 vCPUs (AMD EPYC).", "phonopy, phonon spectrum and thermal properties from given force constants (20 atoms): 2 s on 4 vCPUs (AMD EPYC).", "phonopy, phonon density of states from given force constants (20 atoms): 2 s on 4 vCPUs (AMD EPYC).", "phonopy, phonon dispersion from given force constants (20 atoms): 1 s on 4 vCPUs (AMD EPYC).", "Together these used 26 vCPU-hours."]}}